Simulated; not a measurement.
{"formula": "YBiGeO5", "space_group": "Pbca", "property": "electric field gradients and quadrupole couplings", "method": {"name": "r²SCAN", "program": "dft", "known_error": "In our tests on 74 crystals, 83 quadrupole couplings of various elements lay typically 10% from the measured ones, and within 25% four times in five, though small ones can be far off."}, "notes": ["The gradients are for atoms at rest. Vzz is the tensor's principal value of largest size. A coupling is the size of eQVzz/h, for the isotope's tabulated quadrupole moment Q (Stone, IAEA, INDC(NDS)-0833, 2021, and for Bi arXiv:2503.19488). A site's number counts its element's sites in the structure's order. The gradients are calculated with harder PAW data than usual, which can change the gradients at elements other than Bi by about a tenth.", "Spin–orbit coupling is left out, which can move the gradients at and beside Bi. In our tests it moved some heavy elements' by next to nothing, and Bi's in Bi₂Se₃ by over half.", "The remaining notes are on the crystal's structure and ground state.", "With spin–orbit coupling a gap in r²SCAN is usually too narrow, so it needn't be nearer the real one than the gap without."], "caution": "Some of these results are doubtful; see the notes after them.", "structure": {"cell": {"a": 5.351, "b": 15.274, "c": 11.066}, "sites": [["Y", "8c", 0.01, 0.0531, 0.141], ["Bi", "8c", 0.0441, 0.7375, 0.1475], ["Ge", "8c", 0.0076, 0.0967, 0.5962], ["O", "8c", 0.0621, 0.1984, 0.6693], ["O", "8c", 0.1415, 0.5216, 0.81], ["O", "8c", 0.1869, 0.6251, 0.0267], ["O", "8c", 0.1982, 0.5631, 0.542], ["O", "8c", 0.2489, 0.1519, 0.2644]], "relaxed_in": "r²SCAN", "starting_structure": "a calculated one from the Materials Project"}, "values": {"sites": {"Y": {"Vzz_1e21_V_per_m2": -3.77, "asymmetry": 0.52}, "Bi": {"Vzz_1e21_V_per_m2": -51.9, "asymmetry": 0.13, "Vzz_axis": "towards a neighbouring O", "isotope": "209Bi", "quadrupole_coupling_size_MHz": 530, "highest_NQR_line_MHz": 88.2}, "Ge": {"Vzz_1e21_V_per_m2": -3.5, "asymmetry": 0.87, "isotope": "73Ge", "quadrupole_coupling_size_MHz": 16.6, "highest_NQR_line_MHz": 2.58}, "O1": {"Vzz_1e21_V_per_m2": 7.38, "asymmetry": 0.87, "isotope": "17O", "quadrupole_coupling_size_MHz": 4.57, "highest_NQR_line_MHz": 1.23}, "O2": {"Vzz_1e21_V_per_m2": 9.5, "asymmetry": 0.21, "isotope": "17O", "quadrupole_coupling_size_MHz": 5.88, "highest_NQR_line_MHz": 1.75}, "O3": {"Vzz_1e21_V_per_m2": 8.12, "asymmetry": 0.58, "isotope": "17O", "quadrupole_coupling_size_MHz": 5.03, "highest_NQR_line_MHz": 1.43}, "O4": {"Vzz_1e21_V_per_m2": 9.19, "asymmetry": 0.24, "isotope": "17O", "quadrupole_coupling_size_MHz": 5.69, "highest_NQR_line_MHz": 1.69}, "O5": {"Vzz_1e21_V_per_m2": -5.38, "asymmetry": 0.85, "isotope": "17O", "quadrupole_coupling_size_MHz": 3.33, "highest_NQR_line_MHz": 0.903}}}, "ground_state": {"method": "r²SCAN", "program": "dft", "energy_above_hull_meV_per_atom": 0, "magnetic_order": "none"}, "notes_on_the_results": {"notes": ["Among the atoms of Bi, Vzz lies along 4 different directions.", "By Löwdin's projections, Bi's p orbital along the axis of Vzz holds 0.66 electrons, and the two across it 0.50 each on average. These counts move charge from anions to cations, so they compare only between sites with like neighbours, and to about 0.03 electron. In our tests an imbalance of under 0.2 electron followed the gradient poorly.", "Where the asymmetry is near 1, Vzz's sign and axis say little.", "The remaining notes are on the crystal's structure and ground state.", "The ground state's band edges weren't searched for again with spin–orbit coupling, so its gap with that may be too wide.", "Without spin–orbit coupling, a wide gap in r²SCAN of an oxide of Bi is typically within about 10% of the measured edge of absorption."]}, "run_times": {"this_property": ["r²SCAN single point with electric field gradients (64 atoms, 48 k-points, 800 eV cutoff): 73 s on 16 vCPUs (AMD EPYC).", "r²SCAN single point (64 atoms, 48 k-points): 42 s on 16 vCPUs (AMD EPYC).", "Together these used 31 vCPU-minutes."]}}